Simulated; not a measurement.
{"formula": "Y2Ru2Ge", "space_group": "C2/c", "property": "Bader charges", "method": {"name": "r²SCAN, with Bader's analysis of the density", "program": "our DFT code", "known_error": "In our tests on over 100 crystals, our DFT code's and VASP's mean charges of an element differed by 0.01 e in the median, and by about 0.3 e at most, in perchlorates, where our DFT code's match a calculation with all the electrons."}, "notes": ["A Bader charge is not an oxidation state: in a salt it's usually smaller, and in an alloy it also counts how the atoms share the space.", "Our own script averages the atoms' charges, and gives any maximum of the density on a bond between two like atoms of a non-metal or metalloid to those atoms.", "Electrons between the atoms, as in an electride, count as an atom's unless the density has a maximum there."], "values": {"mean_charges_e": {"Y": 1.6, "Ru": -1.32, "Ge": -0.57}, "mean_basin_volumes_Å3": {"Y": 15.8, "Ru": 23.9, "Ge": 21.0}}, "structure": {"cell": {"a": 9.867, "b": 5.462, "c": 7.679, "beta": 103.94}, "sites": [["Y", "8f", 0.1428, 0.1528, 0.1437], ["Ru", "8f", 0.1388, 0.3464, 0.511], ["Ge", "4e", 0, 0.6147, 0.25]], "relaxed_in": "r²SCAN", "starting_structure": "a calculated one from the Alexandria database"}, "ground_state": {"method": "r²SCAN", "program": "our DFT code", "energy_above_hull_meV_per_atom": 60, "magnetic_order": "none"}, "run_times": {"this_property": ["Our DFT code, r²SCAN single point with Bader charges (10 atoms, 486 k-points): 15 s on 16 vCPUs (AMD EPYC)."]}}